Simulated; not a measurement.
{"material": "amorphous Co₅₉Ta₂₀Fe₁₅B₆", "nominal_atomic_percent": {"B": 6.0, "Co": 59.0, "Fe": 15.0, "Ta": 20.0}, "how_its_cells_were_made": "The learned potential PET-OMat-S 1.0 cooled 4 melts of about 100 atoms (starting temperature 3900 to 4300 K) at 110 to 120 K/ps, with its pressure corrected to DFT's, to 45% of their starting temperature, and then to 300 K in a few ps. VASP, in r²SCAN at one k-point, with collinear spin from a ferromagnetic start, then relaxed each glass's atoms and volume at 0 K. So fast a quench leaves more disorder than a real glass has, and the composition may really crystallise or unmix.", "cell": "Number 2 of 4. One cell's values scatter about the glass's.", "atoms_in_the_cell": {"B": 6, "Co": 60, "Fe": 15, "Ta": 20}, "structure": {"method": "A learned potential's quench, relaxed in r²SCAN by VASP.", "cubic_cell_side_angstrom": 10.659, "positions_angstrom": {"B": [[1.5, 8.61, 7.87], [0.35, 8.31, 6.46], [5.78, 1.88, 7.07], [7.92, 8.17, 1.33], [6.2, 6.4, 3.32], [3.44, 6.05, 8.48]], "Co": [[2.32, 4.44, 9.59], [5.31, 0.88, 0.63], [2.46, 7.13, 6.74], [6.19, 7.22, 5.34], [8.0, 0.63, 4.59], [6.28, 3.56, 5.92], [7.7, 8.78, 8.81], [2.36, 4.69, 7.22], [6.85, 5.52, 7.14], [10.13, 8.43, 8.32], [4.56, 5.56, 10.43], [0.02, 10.28, 1.87], [4.73, 1.38, 8.75], [5.21, 9.69, 9.29], [1.97, 1.13, 5.89], [6.12, 2.98, 10.33], [6.73, 5.2, 9.62], [7.06, 6.36, 1.47], [9.32, 0.78, 0.42], [10.66, 4.96, 10.41], [2.81, 10.17, 8.1], [6.04, 7.77, 0.05], [2.23, 7.22, 2.53], [5.23, 9.48, 4.68], [8.43, 9.85, 2.41], [2.21, 9.3, 5.68], [9.09, 0.09, 8.81], [6.9, 3.17, 8.16], [4.7, 6.71, 1.9], [10.21, 1.26, 5.38], [9.92, 3.06, 1.25], [9.96, 5.28, 4.73], [0.26, 4.16, 8.28], [1.53, 3.78, 1.15], [4.76, 2.3, 2.92], [2.32, 6.19, 0.45], [6.41, 8.36, 2.75], [9.28, 8.96, 0.05], [0.25, 3.22, 3.49], [5.08, 4.94, 4.21], [1.97, 9.19, 0.95], [5.83, 1.28, 5.12], [3.22, 0.66, 1.98], [4.31, 8.65, 6.78], [4.42, 5.79, 6.35], [10.66, 8.12, 2.3], [8.3, 4.53, 0.53], [7.64, 9.07, 4.7], [7.99, 1.59, 6.82], [9.27, 6.63, 0.98], [0.49, 7.62, 10.62], [9.44, 1.44, 2.93], [0.57, 10.34, 7.13], [1.12, 0.81, 3.71], [7.43, 5.22, 4.7], [6.2, 0.25, 2.93], [9.02, 9.98, 6.63], [6.97, 0.89, 9.28], [8.6, 4.29, 2.81], [2.09, 9.41, 3.35]], "Fe": [[8.88, 3.04, 4.85], [0.77, 7.36, 4.6], [0.2, 6.06, 6.72], [2.46, 2.65, 3.41], [6.88, 2.79, 3.72], [0.77, 3.31, 5.95], [7.45, 1.85, 1.41], [7.02, 9.95, 0.45], [1.23, 6.5, 8.76], [10.37, 1.79, 7.64], [1.18, 1.48, 1.39], [0.66, 2.44, 9.99], [3.67, 0.41, 4.19], [3.18, 0.27, 10.32], [4.18, 0.42, 6.57]], "Ta": [[4.36, 9.18, 1.65], [8.86, 6.38, 9.14], [5.99, 4.27, 1.73], [0.35, 5.57, 2.35], [2.34, 2.13, 8.15], [5.68, 7.19, 8.27], [8.53, 7.45, 6.41], [3.17, 8.17, 9.57], [2.04, 5.2, 4.84], [3.65, 2.81, 0.28], [3.86, 2.97, 5.59], [8.81, 2.82, 9.52], [3.32, 4.79, 2.45], [0.74, 10.35, 9.7], [10.18, 9.56, 4.46], [4.67, 4.06, 8.26], [3.87, 7.4, 4.28], [8.87, 4.29, 6.93], [6.53, 10.0, 6.95], [8.63, 7.1, 3.44]]}}, "density": {"method": "The volume that VASP's r²SCAN gave after the learned potential's quench.", "known_error": "Against 31 measured amorphous metals it was 3% high on average, and its root-mean-square error in a change was 9%.", "g_per_cm3": 11.0}}